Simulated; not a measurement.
{"formula": "K6HgO2", "space_group": "P-31m", "property": "optical response and colour of a metal", "method": {"name": "r²SCAN+rVV10", "program": "dft", "known_error": "In our tests on 21 metals, its reflectance near 633 nm missed the measured one by 4 percentage points in the median, but by 19 to 28 in copper, TiN and AuAl₂, and in an earlier test by 38 in VN."}, "notes": ["The spectrum is that of independent particles, without local fields or spin–orbit coupling. The free electrons' damping isn't calculated, but taken as 0.1 eV. The transitions between bands are smeared by 0.1 eV, and their lifetimes, which would smooth peaks and dips, are left out.", "A reflectance is a flat surface's at normal incidence, and the colour is that of its mirror reflection in daylight. They and ε are means over polarisations. The film is free-standing and has that mean ε, and the sunlight is AM1.5G. The sphere is far smaller than the wavelength, and a value for a range is a mean over photon energy. The dip is the lowest clear local minimum from 390 to 750 nm, and its place is only rough.", "The lowest plasmon is taken as the first energy at which ε₁ rises through zero with an ε₂ under 2, or under 5 if that zero is sharp. The strongest peak of energy loss can lie far higher."], "structure": {"cell": {"a": 7.016, "c": 7.495}, "sites": [["K", "6k", 0.4015, 0, 0.3037], ["Hg", "1a", 0, 0, 0], ["O", "2d", "1/3", "2/3", 0.5]], "relaxed_in": "r²SCAN+rVV10", "starting_structure": "a calculated one from the Alexandria database"}, "values": {"unscreened_plasma_energy_of_free_electrons_eV": 1.29, "least_unscreened_plasma_energy_over_polarisations_eV": 1.17, "polarisation_of_plasmon_and_onset": "across c", "lowest_plasmon_eV": 1.54, "interband_onset_eV": null, "width_of_clear_window_above_plasmon_eV": 0.0, "reflectance_percent": {"450 nm": 12, "550 nm": 17, "633 nm": 22, "650 nm": 21}, "permittivity_at_633_nm": {"ε1": 0.55, "ε2": 2.6}, "dip_in_reflectance": {"wavelength_nm": 740, "reflectance_percent": 16}, "interband_ε2": {"0.5 eV": 21, "0.75 eV": 11, "1 eV": 2.9, "1.25 eV": 0.24, "1.5 eV": 1.5, "2 eV": 2.4, "3 eV": 1.4, "5 eV": 2.2}, "colour_CIELAB": {"L*": 49, "a*": 4, "b*": 16, "C*": 16}, "sunlight_absorbed_by_an_opaque_piece_percent": 68, "daylight_through_a_10_nm_film_percent": 83, "width_of_hyperbolic_range_eV": 0.28, "absorption_of_a_small_sphere_in_water_um2_per_um3": {"400 to 700 nm": 20, "700 to 1350 nm": 23}, "mean_interband_ε2_from_800_to_2500_nm": 5.7}, "ground_state": {"method": "r²SCAN+rVV10", "program": "dft", "energy_above_hull_meV_per_atom": 74, "magnetic_order": "none"}, "notes_on_the_results": {"notes": ["The free electrons' plasma energy is 1.29 eV (1.3 across c and 1.2 along c). The plasmon is given for light polarised across c, where the crystal conducts best. That polarisation's ε₁ first rises through zero at 0.15 eV, but with an ε₂ of 101 that is too damped to count as a plasmon. The lowest zero that is sharp, or has little loss, is the plasmon at 1.54 eV. By axis, the lowest plasmons are: 1.54 eV (a zero at 0.15 eV is too damped) across c and 1.08 eV (a zero at 0.21 eV is too damped) along c.", "Up to 8 eV, the mean ε₂ of the transitions between bands has local peaks of 2.8 at 1.9 eV, 2.5 at 2.7 eV, 2.6 at 5.5 eV and 1.2 at 6.6 eV. For light polarised across c, the ε₂ of the transitions between bands is already over 1 at 0.3 eV, the lowest energy that is looked at, so no onset is given. But it falls under 1 higher up. Counting only energies below 5 eV, it stays there longest from 2.46 eV, and that stretch ends at 4.87 eV. It is over 1 at the plasmon, so no clear window, in which it would stay under 1, opens there.", "At 633 nm, by axis, ε is −0.37 + 2.7i across c and 2.4 + 2.5i along c. Depending on the polarisation, it reflects 26% across c and 13% along c, a contrast of 13 points.", "Between 0.5 and 5 eV, a small sphere of it in water absorbs with its most prominent peak at 1.24 eV, where its cross-section for each volume is 224 μm² per μm³ and ε is −3.5 + 0.39i for the polarisation that absorbs most. The sphere's plasmon needs ε₁ near −3.5 and a small ε₂.", "From 1.11 eV to 1.39 eV the crystal is hyperbolic: ε₁ is negative for one polarisation and positive for another, and in both larger in size than ε₂. The loss matters least at 1.23 eV, where ε is −3.7 + 0.40i across c and 1.5 + 0.17i along c. Its lower end is set by the positive ε₁, and just beyond it ε is 0.22 + 0.29i along c. Its upper end is set by the negative ε₁, and just beyond it ε is −0.82 + 1.0i across c."]}, "run_times": {"this_property": ["r²SCAN+rVV10 single point with independent-particle optics (9 atoms, 6×6×6 k-mesh, 129 bands, k·p interpolation between the k-points): 1.8 min on 4 vCPUs (Intel Xeon)."]}}